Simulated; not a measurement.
{"material": "amorphous Sb₃₀Se₄₁S₂₉", "nominal_atomic_percent": {"S": 29.0, "Sb": 30.0, "Se": 41.0}, "how_its_cells_were_made": "A learned potential (a NEP) cooled 6 melts of about 100 atoms (starting temperature 1200 K) at 0.7 K/ps, under 0.3 GPa, and another, PET-MAD, annealed them. VASP, in r²SCAN+rVV10 without spin, then relaxed each glass's atoms and volume at 0 K. The melts were cooled under a load, which was chosen to bring six trial glasses near their measured densities. So fast a quench leaves more disorder than a real glass has, and the composition may really crystallise or unmix.", "cells": 6, "density": {"method": "The volume that VASP's r²SCAN+rVV10 gave after the learned potential's quench.", "known_error": "It was about 4% under the measured density in 32 chalcogenide glasses and films.", "g_per_cm3": 4.52}, "thermal_conductivity": {"method": "Calculated by the harmonic theory of Allen and Feldman, in r²SCAN+rVV10 without spin, by our plane-wave PAW DFT code. That relaxed each cell's atoms again at its volume, to 0.003 eV/Å, and found its force constants by perturbation theory, at 300 eV and Γ. They were interpolated to 4×4×4 wavevectors, with the long-ranged forces of the Born charges. Those forces are left out in cells 1, 4, 5 and 6, where the filled and empty levels at that k-point, which may be a defect's, lie within 0.5 eV, and the levels there are smeared by 0.05 eV. A mode's diffusivity sums its couplings to the others by the heat flux, and we gave that sum's delta function a Gaussian's standard deviation of 0.39 to 0.41 meV, which is four spacings of the lower half of the modes. The modes have Bose–Einstein statistics, and the structure is frozen at every temperature. Anharmonicity, the long free paths of sound waves, any electrons' heat and a film's interfaces are left out.", "known_error": "It usually reads low, and it failed its check on changes. For about 35 chalcogenide glasses and films at room temperature, it gave a median of about 0.75 of the measured value, and 0.6 to 1.15 for eight in ten. Most bulk selenides read about 0.7, as did Ge₂Sb₂Te₅, the best-measured film, while one laboratory's films and two Te-rich glasses mostly read high. It followed the changes among bulk Ge–Ga–Se glasses, but among like tellurides it did worse than assuming none. Other temperatures are unchecked, and many such glasses soften or crystallise below 600 K.", "numerical_tests": "In tests on about ten chalcogenide cells, another k-point moved the value at 300 K by up to 4%, and the recommended 500 eV by about 1% at most. Leaving out the Born charges' forces lowered it by 2 to 6%. VASP's force constants, with our own sum, gave 7% more in one cell. Twice the atoms moved GeSe₂'s by −1 ± 3%.", "cautions": ["Some of these results are doubtful; see the notes after them."], "at_300_k_w_per_m_k": 0.157, "its_standard_error_over_the_cells": 0.003, "by_cell_at_300_k_w_per_m_k": {"1": 0.161, "2": 0.167, "3": 0.147, "4": 0.147, "5": 0.157, "6": 0.162}, "thermal_diffusivity_at_300_k_mm2_per_s": 0.115, "by_temperature_w_per_m_k": {"100 K": 0.141, "150 K": 0.15, "200 K": 0.154, "250 K": 0.156, "300 K": 0.157, "400 K": 0.158, "500 K": 0.159, "600 K": 0.159}, "notes_on_the_results": {"cautions": ["In cell 6, some interpolated modes away from Γ are imaginary, and are left out."]}}, "minimum_thermal_conductivity": {"method": "Cahill and Pohl's formula, for comparison, with the speeds of sound from Voigt's averages of VASP's r²SCAN+rVV10 elastic constants. For those a learned potential proposed how the ions follow a strain.", "known_error": "It reads high. For about 35 chalcogenides, the value at 300 K was a median 1.3 times the measured one, and 1.1 to 2.1 for eight in ten. Such cells' Young's moduli average about 14% under the measured ones, so the speeds are probably a little low.", "longitudinal_and_transverse_speeds_km_per_s": [2.35, 1.28], "at_300_k_w_per_m_k": 0.29, "at_high_temperature_w_per_m_k": 0.29}, "thermodynamics": {"method": "Our harmonic sums over the same r²SCAN+rVV10 modes of our DFT code, at constant volume.", "known_error": "They weren't checked against measurements. They leave out anharmonicity, expansion, the glass transition and the configurational entropy.", "heat_capacity_j_per_g_k": {"100 K": 0.22, "150 K": 0.262, "200 K": 0.283, "250 K": 0.294, "300 K": 0.301, "400 K": 0.309, "500 K": 0.312, "600 K": 0.314}, "vibrational_entropy_at_300_k_j_per_k_and_mole_of_atoms": 41.0, "zero_point_energy_mev_per_atom": 27.3}, "vibrations": {"method": "Our sums over the same harmonic r²SCAN+rVV10 modes and Allen–Feldman diffusivities of our DFT code, with the cells pooled. A participation ratio is 1 where all atoms share a mode's energy equally.", "known_error": "They weren't checked against measurements. In four cells of various glasses, VASP's wavenumbers agreed within about 5 cm⁻¹ (root mean square). So small a cell describes the lowest band poorly, and overstates a localised mode's participation ratio.", "columns": ["per cent of the modes", "their mean diffusivity in mm²/s", "per cent of the conductivity at 300 K", "their mean participation ratio at Γ", "per cent of the infrared intensity at Γ, by the Born charges of cells 2 and 3"], "by_wavenumber_per_cm": {"0 to 50": [16.2, 0.306, 45.5, 0.42, 3.4], "50 to 100": [25.7, 0.142, 33.1, 0.38, 10.1], "100 to 150": [17.1, 0.077, 11.7, 0.27, 21.2], "150 to 200": [12.3, 0.044, 4.6, 0.13, 18.8], "200 to 250": [10.4, 0.026, 2.3, 0.1, 13.4], "250 to 300": [9.0, 0.027, 1.9, 0.07, 20.0], "300 to 350": [6.6, 0.017, 0.9, 0.05, 11.9], "350 to 400": [2.1, 0.002, 0.0, 0.02, 1.1], "400 to 450": [0.1, 0.0, 0.0, 0.02, 0.0], "450 to 500": [0.3, 0.0, 0.0, 0.02, 0.1], "500 to 550": [0.1, 0.0, 0.0, 0.02, 0.0]}}, "run_times": ["r²SCAN+rVV10 relaxation, perturbation theory and Allen–Feldman sums in our DFT code, 4 runs (100 atoms): 773 to 934 s each on 16 vCPUs (AMD EPYC).", "r²SCAN+rVV10 relaxation, perturbation theory with a field and Allen–Feldman sums in our DFT code, 2 runs (100 atoms): 733 to 1,162 s each on 16 vCPUs (AMD EPYC)."]}